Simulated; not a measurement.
{"formula": "Mg2Si", "space_group": "Fm-3m", "property": "point defect", "of": {"defect": "N on Si's site"}, "method": {"name": "DD-RSH-CAM supercell at one k-point, with the atoms relaxed from where r²SCAN left them after a search in PBEsol, and corrected for its size, with r²SCAN's changes of energy in a larger supercell of 108 atoms", "program": "VASP 6.6.1, with our DFT code for the band gap and the permittivities, and pydefect 0.10.1 for the correction", "known_error": "Seventeen donors' levels were 0.19 eV from measured ones on average, but the six deeper than 0.1 eV were 0.4 off and the worst 1.7; those tests had no larger supercell and no relaxation in the hybrid."}, "notes": ["Charges from +1 to −1 were calculated, in a supercell of 48 atoms whose images lie 11.0 Å apart. There, at one mean-value k-point, away from Γ, VASP relaxed nine defect structures with PBEsol, and then, with r²SCAN, the best at each charge that the defect held. A relaxation stops, often at its first step in the second functional, once it is predicted to gain under 4 meV more in the first or 8 meV in the second, and that gain is counted. One that runs out of steps may have up to 50 meV left. The size correction (after Kumagai and Oba) uses a static permittivity of 19.7.", "Only the nearest neighbours are listed, so longer bonds may be left out."], "caution": "The crystal's structure or ground state is in some doubt; see the notes after the results.", "values": {"host_band_gap_eV": 0.54, "stable_charges": [1, 0], "transition_levels": [{"charges": "+1/0", "above_valence_band_eV": 0.43, "below_conduction_band_eV": 0.11}]}, "structure": {"cell": {"a": 6.338}, "sites": [["Mg", "8c", 0.25, 0.25, 0.25], ["Si", "4a", 0, 0, 0]], "relaxed_in": "r²SCAN", "starting_structure": "a measured one from the Crystallography Open Database"}, "ground_state": {"method": "r²SCAN", "program": "our DFT code", "energy_above_hull_meV_per_atom": 0, "magnetic_order": "none"}, "notes_on_the_results": {"notes": ["VASP then relaxed the perfect cell and three of the defect's structures in DD-RSH-CAM, on the same lattice. The perfect cell's atoms hardly moved. The valence-band top is the perfect cell's highest level, moved by r²SCAN's step from its k-point to the true top, and the gap of 0.5 eV is DD-RSH-CAM's by our DFT code. DD-RSH-CAM's share of exact exchange falls from 100% at short range to 8% at long range, which is the inverse of the crystal's electronic permittivity, and is half way between at 0.4 Å.", "With r²SCAN, VASP also relaxed the states that are stable or nearly so in a larger supercell, of 108 atoms whose images lie 14.2 Å apart, and corrected them likewise. That changed their energies by +0.09 eV at +1, +0.03 eV at 0 and −0.01 eV at −1. DD-RSH-CAM wasn't run in that cell, and its energies at those charges are given the same changes.", "As the Fermi level rises through the gap, the defect's charge goes from +1 to 0. (+1/0) lies 0.43 eV above the valence-band top and 0.11 eV below the conduction-band bottom. No negative state was found to be stable in the gap (though the crossing (0/−1) lies only 0.18 eV inside the conduction band).", "Counting from the valence-band top, the study from r²SCAN's energies, in HSE06's gap of 0.6 eV, has (+1/0) at 0.45 eV. That puts (+1/0) 0.11 eV below HSE06's conduction-band bottom.", "At a charge of +1, it has 4 Mg at 2.15 Å, where Si had 8 Mg at 2.74 Å, and lies 0.7 Å off the site. At a charge of 0, with one unpaired electron and 65% of the atoms' spin on one N, it has 4 Mg at 2.09 Å, where Si had 8 Mg at 2.74 Å, and lies 1.0 Å off the site.", "The defect's own relaxation in DD-RSH-CAM gained 0.01 eV at +1, 0.01 eV at 0 and 0.02 eV at −1.", "The remaining notes are on the crystal's structure and ground state.", "In r²SCAN, a gap as narrow as this crystal's is often half the real one, or less."]}, "run_times": {"this_property": ["Our DFT code, r²SCAN DFPT permittivity and Born charges with their ground state (3 atoms, 6×6×6 k-mesh, 9×9×9 k-mesh for the density and further k-points of its own for the field's response): 15 s on 4 vCPUs (AMD EPYC).", "Our DFT code, RPA@r²SCAN dielectric matrix at one q-point with its ground state (3 atoms, 2×2×2 k-mesh, 571 empty bands, 150 eV screening cutoff): 3 s on 4 vCPUs (AMD EPYC).", "Our DFT code, DD-RSH-CAM single point (3 atoms, 6×6×6 k-mesh): 5 s on 16 vCPUs (AMD EPYC).", "Our DFT code, DD-RSH-CAM's screened stand-in single point with band energies (3 atoms, 6×6×6 k-mesh, bands at 1 k-point): 6 s on 16 vCPUs (AMD EPYC).", "Our DFT code, r²SCAN single point (3 atoms, 5×5×5 k-mesh): 4 s on 4 vCPUs (AMD EPYC).", "Our DFT code, HSE06 single point with band energies (3 atoms, 6×6×6 k-mesh, bands at 1 k-point): 7 s on 16 vCPUs (AMD EPYC).", "Our DFT code, r²SCAN single point with band energies (3 atoms, 7×7×7 k-mesh, bands at 4 k-points): 4 s on 4 vCPUs (AMD EPYC).", "Our DFT code, r²SCAN DFPT Γ-point phonons, permittivity and Born charges with their ground state (3 atoms, 6×6×6 k-mesh, 9×9×9 k-mesh for the density and further k-points of its own for the field's response): 16 s on 4 vCPUs (AMD EPYC).", "pydefect, finite-size charge corrections, 12 runs: 2 to 3 s each on 4 vCPUs (AMD EPYC), summing to 30 s.", "Its runs, timed or not, include those on the perfect crystal, and the semilocal search for the defect's structures."]}}